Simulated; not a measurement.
{"formula": "PbTe", "space_group": "Fm-3m", "property": "the optical frequencies, with the atoms that move in each", "method": {"name": "lattice dynamics at Γ, starting from the crystal as relaxed in vdW-DF-cx", "program": "VASP 6.6.1", "run_in": "vdW-DF-cx", "as_run": ["VASP calculated the vibrations at Γ from displacements in vdW-DF-cx, for the relaxed crystal."], "in_general": "The harmonic frequencies at the zone centre of the primitive cell are calculated in the ground state's own method and magnetic order, for a metal or an insulator. They leave out the longitudinal shift, anharmonicity and the rest of the zone, so they can't show that a crystal is stable. Against 15 or more crystals' measurements, r²SCAN's and HSE06's highest frequency was typically 2 or 3% off, more if soft. Our DFT code gives the force constants, or VASP the forces on displaced atoms, from which our own scripts take them. The scripts impose the crystal's symmetry and the acoustic sum rule, and find the modes."}, "notes": ["VASP calculated the vibrations at Γ from displacements in vdW-DF-cx, for the relaxed crystal."], "values": {"lowest_optical_vibration_at_Γ_in_cm⁻¹": 47, "highest_vibration_at_Γ_without_the_longitudinal_shift_in_cm⁻¹": 47}, "structure": {"cell": {"a": 6.465}, "sites": [["Pb", "4a", 0, 0, 0], ["Te", "4b", 0.5, 0.5, 0.5]], "relaxed_in": "vdW-DF-cx", "starting_structure": "a measured one from the Crystallography Open Database"}, "notes_on_the_results": {"notes": ["Optical vibrations at Γ in cm⁻¹: 47 (×3). Its kinetic energy is 62% Te and 38% Pb. In a polar crystal these are the transverse frequencies.", "Each element's frequency in cm⁻¹, if one of its atoms moved in every primitive cell, all in step, with the other atoms held, as a root mean square over sites and directions: Pb 29 and Te 37. The root mean square of all the frequencies at Γ, with the three acoustic ones as zero, is 33 cm⁻¹."]}, "run_times": {"this_calculation": ["VASP, vdW-DF-cx forces in one displaced cell for Γ phonons, 4 runs (2 atoms): from 34 s (8×8×8 k-mesh) to 62 s (13×13×13 k-mesh) on 16 vCPUs, summing to 3.1 min."]}}